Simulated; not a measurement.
{"film": "amorphous In–Ga oxide (In:Ga = 1:2)", "defect": "a proton", "series": "Protons in whole cells of amorphous In–Ga–Zn oxides, from film to film", "method": "Plane-wave PAW DFT in our DFT code, at the one k-point (¼, ¼, ¼) and at the film's own fixed lattice. r²SCAN found the structures, with the middle of a smooth cutoff at 330 eV in the searches and then at 540 eV. HSE06, DD-PBE0 and HISS are single points at those structures, at 510 eV. DD-PBE0 has 1/ε∞ = 0.284 of exact exchange, by the film's calculated ε∞, and HISS is a double range-separated hybrid. An even number of electrons was relaxed without spin, and then tested for a lower magnetic state in r²SCAN, but not in the hybrids. \"HSE06, relaxed\" has each structure converged again in HSE06. The search alone was at the k-point (½, ½, ½). A site is named by the metals about its O in the perfect film. The proton was relaxed from three starts on every O, and from more on the lower ones, with no anneal of the film. The hydride was relaxed in holes throughout the cell, and again about the lowest. A minimum or a hop wasn't kept if its atoms that move over 0.5 Å are 20 or more, and form a chain across the cell, and so join their own images. A glass can relax for good when it's disturbed. So at low or limiting minima the defect was undone and the film relaxed, and any gain of over 0.05 eV was added back there, and at each minimum that is nearer to that film than to the first. That test can miss a gain, so a low site may still owe some of its depth to one. It can also find a gain that a form hadn't taken, which puts that form too high. H⁻ was also searched at a few single sites of the same cell, at (¼, ¼, ¼) and with its hops. The lowest of those forms count too where, after tests for a chain and for a gain, they lie clearly under the others in r²SCAN or in a hybrid's single point. At −1, H was also searched throughout the cell as a hydroxyl beside two electrons that metals trap, mostly by drawing two metals together as the O between them made way. That search was at (¼, ¼, ¼), and passed over any form whose undoing left the glass itself lower. Each such form has its own correction for images. It had no hops, so how fast it arises is unknown. Hops between those minima were then tried in rounds, the likeliest to carry the flow first, by nudged elastic bands or from guessed saddles, and each saddle was converged and relaxed down both sides. It gets the lesser of their gains, and lies no lower than either. A converged elastic band also joins its own ends, at its top, and a low one that failed to was run longer, with twice the images. A band can step over a narrow saddle or a gain, or pass through a minimum or a hop that spans the cell, and so may join its ends too low. The search paired only minima whose O lie within 3.5 Å in the perfect film, and tried at most two hops between two O. But the film can shift two O together, so a last stage also allowed pairs whose O lie further apart, and any hop that was guessed to be low. It tried those that were likely to lower the way across, in up to six rounds. The long-range barrier is the top of the lowest way that was found from a site to its own periodic image, over the cell's lowest site, without the zero-point energy. The diffusivity D is that of one defect in equilibrium on the whole periodic network, as the mean of three axes. The search aims at the lowest way in any direction, so D is often that of one channel, which repeats from cell to cell. Rates are from harmonic transition-state theory with quantum modes and no thermal expansion, times Skodje and Truhlar's tunnelling factor for a parabolic barrier. A prefactor is one saddle's rate divided by exp(−barrier/kT), so it includes the zero-point energy, which the barrier leaves out. Every method's rate has r²SCAN's prefactor, in which any other mode within 15 cm⁻¹ of zero counts as 15. The modes are the whole cell's, at the search's settings. A site's share of the time includes its vibrations' free energy, and a rate from the lowest site counts only for that site's share. Only the sites and saddles that matter most were converged at 540 eV, and have their own hybrids and modes. The rest keep the search's energies, moved as those moved on average, though a hybrid can reorder them by a few tenths of an eV. A linear fit of ours, of the hybrids' energies to interatomic distances, then picked any further minima of charge +1 that a hybrid might put under the lowest, and up to three of those were converged too. One was passed over if it lay in another relaxed film, or if its own or a neighbour's undoing showed a gain in r²SCAN, or by that fit one of over half its depth in a hybrid. No value is the fit's. It also picked saddles to converge, where their assumed heights made a hybrid's way across seem too low or too high. A step's free energy is never taken as lower than that of either end. Where unconverged minima more than halved D in that way, the weightiest were converged too. A missed hop would make D too low, and a missed deeper site too high. A real film also has rarer and deeper sites than one cell, and other defects that trap, so fewer defects should move more slowly there. A formation energy has the Fermi level at the same method's conduction edge, with the atoms at rest, counts O from ½O₂ and H from ½H₂, and has Kumagai and Oba's correction for a charge's images, as the mean over the cell's converged structures at that charge. The level is the Fermi level at which the lowest forms that were found at the two charges tie, wherever they lie in the cell. It's counted from that edge, so one in the gap is negative. D at the edge is for the Fermi level at the conduction edge, if the proton freely becomes the cell's lowest hydride or, where that was searched, its lowest hydroxyl beside two trapped electrons, which are assumed not to move. It counts H's own three modes in each. A hydride can in fact hop, which may raise it by several decades where the (+1/−1) level is in the gap, while a lower form at −1 would lower it. In, Ga and Zn count as bonded to O within 2.65, 2.35 and 2.5 Å, and to H within 2.45, 2.2 and 2.25. A bond to O is broken or made if it passes that by 0.15 Å on both sides.", "film's_making": "The film is modelled by 8 cubic, periodic and stoichiometric cells of 180 atoms, with no surface and no hydrogen of their own. A learned potential cooled each from a melt, at 10 K/ps from 1,900 to 700 K, at no pressure. r²SCAN relaxed the cells to zero pressure, though a cube keeps a shear stress of about 1 GPa, and aged them: it put a vacancy (neutral, and +2) or a proton at each O, or a hydride beside each metal atom, relaxed, undid that and relaxed again, and kept any form that was over 0.04 eV lower with no O–O or metal–metal bond. A wider search can still find lower ones. A sputtered or ALD film isn't made so, and its structure may differ.", "known_errors": "In six cells of different compositions, r²SCAN's search went on with more starts at every O and about 70% more hops, but within its limits on which minima it pairs. That moved the barrier by at most 0.04 eV (3%), and D at 300 °C by at most 0.4 of a decade. An anneal by a learned potential, of 32 ps at up to 900 K, then led to a deeper site in two, by 0.12 and 0.18 eV (9 and 15% of the barrier, and about a decade in D), or in all six, by up to 0.5, if changes that span the cell count. In 14 cells the lowest site and the two weightiest saddles were converged again in a cell eight times as large, in r²SCAN at the lower cutoff and with no new search. The heights of 27 saddles moved by 0.12 eV (root mean square; 9% of the mean barrier), and by up to 0.3, while 1 didn't converge. None of those cells was of lowered density. Some of a site's depth in a hybrid may be a gain of the film's that r²SCAN lacks. The remaining tests were of single hops in such films. At the full cutoff and with opposite finite differences, 12 hops' r²SCAN prefactors moved by 0.08 of a decade (root mean square; 20%), but the harmonic approximation itself wasn't tested. At the same structures, 31 r²SCAN barriers differed in VASP by 0.05 eV (root mean square; 6%). Against the RPA at the same structures, 36 barriers of defects with H were on average 12% lower in r²SCAN, and 7 to 8% in HSE06 and DD-PBE0, while HISS's scattered by 12%. For 24 of bare vacancies, the root mean square difference was 5% in HSE06 and DD-PBE0, 10% in r²SCAN and 14% in HISS.", "lab_check": "For H⁺ in crystalline In₂O₃, HSE06's diffusivity at 450 °C was 6 times the measured one, within our bar of 30 times, but its activation energy was 44% (0.21 eV) too high, which misses our bar of 25%. In amorphous InGaZnO₄, HSE06's diffusivity (a geometric mean of eight cells) was off from four measured ones by a factor of 12 (from the logarithms' root mean square), within the bar of 30, being about 12 times too low at 100 °C and 19 times too high at 400. Its activation energy was 54% (0.44 eV) over the slope through those four, which misses the bar of 25%, and the other methods' were 46 to 68% over. The search was widened after the first comparison, in which HSE06 had a factor of 14 and 61%. The four are from one study, by way of a later paper's figure, of films rich in H whose ratio we took to be 1:1:1, and don't lie on one line: deuterium's slope up to 200 °C is 0.89 eV, and H's from 300 °C is 1.29. In crystalline ZnO, where we set no bar as measured slopes disagree, HSE06's diffusivity at 300 °C was about 85 times two measured ones, which traps may lower. Models of films' anneals and transistors' drift that were built on like calculations have missed their tests against measurements.", "cell": {"name": "cell 8", "atoms": "In24 Ga48 O108", "side_Å": 13.18, "film's_density_g/cm³": 5.82, "defects_per_cm³": "4e+20"}, "search": "480 relaxations and 387 tried hops (27 of them in the last stage) gave 283 minima and 311 saddles that were kept. Of those, 7 sites and 20 tops were converged at 540 eV and kept, which in r²SCAN at 300 °C have 99% of the defect's time and 77% of the resistance. The main ones are given.", "lowest_sites": [{"site": "O 144 (In2Ga)", "hydrogen": [{"nearest_O_Å": 1.012, "next_O_Å": 1.65, "between_those_O_Å": 2.65, "nearest_O's_metals": "Ga at 1.85 Å (4 O), In at 2.34 Å (6 O), In at 2.49 Å (6 O)", "Bader_charge_e": 0.65}], "film's_change": {"furthest_move": "O by 0.45 Å", "bonds_broken": "1 Ga–O"}, "over_the_lowest_eV": {"r²SCAN": 0.0, "HSE06": 0.01, "DD-PBE0": 0.05, "HISS": 0.19, "HSE06, relaxed": 0.0}, "share_of_the_defect's_time_in_r²SCAN": {"100 °C": "54%", "400 °C": "40%"}}, {"site": "O 93 (In2Ga)", "hydrogen": [{"nearest_O_Å": 0.985, "next_O_Å": 1.75, "between_those_O_Å": 2.67, "nearest_O's_metals": "Ga at 1.90 Å (5 O), In at 2.11 Å (5 O)", "Bader_charge_e": 0.64}], "film's_change": {"furthest_move": "O by 0.43 Å", "bonds_broken": "1 In–O"}, "over_the_lowest_eV": {"r²SCAN": 0.02, "HSE06": 0.13, "DD-PBE0": 0.19, "HISS": 0.41, "HSE06, relaxed": 0.13}, "share_of_the_defect's_time_in_r²SCAN": {"100 °C": "40%", "400 °C": "38%"}}, {"site": "O 166 (In2Ga2)", "hydrogen": [{"nearest_O_Å": 0.998, "next_O_Å": 1.55, "between_those_O_Å": 2.52, "nearest_O's_metals": "In at 2.11 Å (5 O), In at 2.25 Å (6 O), In at 2.34 Å (5 O)", "Bader_charge_e": 0.63}], "film's_change": {"furthest_move": "O by 2.47 Å", "move_over_0.5_Å": "4 O", "bonds_broken": "1 In–O and 5 Ga–O", "bonds_made": "1 In–O and 2 Ga–O"}, "over_the_lowest_eV": {"r²SCAN": 0.09, "HSE06": 0.0, "DD-PBE0": 0.0, "HISS": 0.0, "HSE06, relaxed": 0.01}, "share_of_the_defect's_time_in_r²SCAN": {"100 °C": "1%", "400 °C": "3%"}}], "lowest_way_across_in_r²SCAN": {"steps": 25, "sites": "O 136 (In2Ga), O 84 (In2Ga), O 128 (In2Ga), O 156 (Ga3), O 178 (InGa2), O 139 (InGa2), O 121 (InGa2), O 158 (In3), O 111 (In2Ga2), O 93 (In2Ga), O 134 (In2Ga2), O 144 (In2Ga), O 83 (Ga2), O 161 (In2Ga), O 84 (In2Ga), O 136 (In2Ga)"}, "limiting_steps": [{"step": "the proton moves to another O", "top": "a saddle", "sites": ["InGa2", "In2Ga2"], "H_moves_Å": 1.36, "film's_change": {"furthest_move": "Ga by 0.71 Å", "move_over_0.5_Å": "2 Ga and 1 O", "bonds_broken": "1 Ga–O", "bonds_made": "1 Ga–O"}, "hydrogen": [{"nearest_O_Å": 1.186, "next_O_Å": 1.29, "between_those_O_Å": 2.47, "nearest_O's_metals": "Ga at 1.91 Å (5 O), In at 2.19 Å (5 O), Ga at 2.30 Å (6 O)", "Bader_charge_e": 0.61}], "atoms_within_3.5_Å_of_the_moving_H_xyz": "H 0.00 0.00 0.00; O -0.17 0.93 -0.71; O 0.36 -0.96 0.78; Ga 0.94 0.26 2.05; O -2.22 -0.73 0.06; In 0.29 -0.43 -2.37; Ga -1.37 -1.26 1.68; O 2.04 1.30 0.88; Ga 1.11 2.32 -0.47; O 2.23 -0.60 -1.55; O -0.83 0.42 2.66; O -0.44 -2.30 -2.00; Ga 3.09 0.01 0.00; Ga -3.11 0.83 0.23; Ga -1.49 2.18 -2.13", "imaginary_wavenumber_cm⁻¹": 871, "over_the_lowest_site_eV": {"r²SCAN": 1.7, "HSE06": 1.8, "DD-PBE0": 1.88, "HISS": 2.12, "HSE06, relaxed": 1.81}, "prefactor_from_r²SCAN's_lowest_site_THz": {"100 °C": 2300.0, "200 °C": 1000.0, "300 °C": 630.0, "400 °C": 460.0}, "share_of_the_network's_resistance_in_r²SCAN": {"100 °C": "15%", "400 °C": "14%"}}, {"step": "the proton turns on its O", "top": "a saddle", "sites": ["InGa2"], "H_moves_Å": 1.27, "film's_change": {"furthest_move": "In by 1.12 Å", "move_over_0.5_Å": "1 In and 2 O", "bonds_broken": "2 In–O", "bonds_made": "1 In–O"}, "hydrogen": [{"nearest_O_Å": 0.977, "next_O_Å": 1.85, "between_those_O_Å": 2.62, "nearest_O's_metals": "Ga at 1.95 Å (5 O), Ga at 2.14 Å (6 O), In at 2.24 Å (4 O)", "Bader_charge_e": 0.62}], "atoms_within_3.5_Å_of_the_moving_H_xyz": "H 0.00 0.00 0.00; O 0.37 0.60 -0.67; O -1.39 -1.22 -0.01; O 1.16 -1.87 0.80; Ga -2.45 0.25 0.19; O -0.09 -0.20 2.48; In 0.92 -1.04 -2.10; Ga -0.67 -1.92 1.63; Ga 1.70 -0.54 1.93; Ga 1.85 1.86 -0.45; Ga -0.79 1.64 -2.14; O -1.89 1.60 1.36; O 2.66 0.68 0.81; O -2.54 0.91 -1.55; O -0.24 0.19 -3.23; O 0.89 2.57 -2.07", "imaginary_wavenumber_cm⁻¹": 65, "over_the_lowest_site_eV": {"r²SCAN": 1.46, "HSE06": 1.52, "DD-PBE0": 1.57, "HISS": 1.76, "HSE06, relaxed": 1.53}, "prefactor_from_r²SCAN's_lowest_site_THz": {"100 °C": 6.7, "200 °C": 7.0, "300 °C": 7.4, "400 °C": 7.7}, "share_of_the_network's_resistance_in_r²SCAN": {"100 °C": "3%", "400 °C": "12%"}}, {"step": "the proton moves to another O, with its O–H bond whole at the top", "top": "a saddle", "sites": ["In2Ga", "InGa2"], "H_moves_Å": 1.21, "film's_change": {"furthest_move": "Ga by 0.97 Å", "move_over_0.5_Å": "1 Ga and 1 In", "bonds_broken": "1 In–O and 2 Ga–O", "bonds_made": "1 In–O and 1 Ga–O"}, "hydrogen": [{"nearest_O_Å": 0.982, "next_O_Å": 1.85, "between_those_O_Å": 2.67, "nearest_O's_metals": "Ga at 1.93 Å (4 O), Ga at 2.28 Å (4 O), In at 2.38 Å (5 O)", "Bader_charge_e": 0.59}], "atoms_within_3.5_Å_of_the_moving_H_xyz": "H 0.00 0.00 0.00; O 0.12 0.82 0.53; O -1.37 -0.94 -0.83; In -2.21 0.87 0.06; O 1.70 -1.30 1.07; Ga 0.61 -0.49 2.33; Ga 0.40 2.35 -0.62; Ga -0.22 -1.04 -2.30; O 1.55 -1.00 -1.79; In 2.70 0.10 -0.45; O -1.16 -0.66 2.55; O -1.27 2.23 -1.33; O 1.73 1.86 -1.71", "imaginary_wavenumber_cm⁻¹": 96, "over_the_lowest_site_eV": {"r²SCAN": 1.5, "HSE06": 1.61, "DD-PBE0": 1.67, "HISS": 1.94, "HSE06, relaxed": 1.61}, "prefactor_from_r²SCAN's_lowest_site_THz": {"100 °C": 15.0, "200 °C": 15.0, "300 °C": 16.0, "400 °C": 16.0}, "share_of_the_network's_resistance_in_r²SCAN": {"100 °C": "11%", "400 °C": "5%"}}, {"step": "the proton moves to another O, with its O–H bond whole at the top", "top": "a saddle", "sites": ["In2Ga", "In2Ga"], "H_moves_Å": 2.0, "film's_change": {"furthest_move": "O by 0.75 Å", "move_over_0.5_Å": "2 O", "bonds_broken": "3 In–O and 1 Ga–O"}, "hydrogen": [{"nearest_O_Å": 0.969, "next_O_Å": 2.23, "between_those_O_Å": 2.88, "nearest_O's_metals": "Ga at 1.91 Å (4 O), In at 2.17 Å (6 O)", "Bader_charge_e": 0.59}], "atoms_within_3.5_Å_of_the_moving_H_xyz": "H 0.00 0.00 0.00; O -0.72 0.23 -0.60; O 1.99 -0.77 -0.66; In 0.52 2.19 1.05; In -1.47 -1.78 -0.94; O -1.08 1.20 2.01; Ga -1.99 1.66 -0.67; O 1.74 2.13 -0.55; O -2.04 -1.64 1.08; In 1.86 0.61 -2.14; O 0.15 -3.08 -0.64; O 1.42 0.88 2.75; Ga -2.55 -0.08 1.98; Ga 1.88 -2.52 -0.88; O -1.14 3.09 -0.03; O -0.66 -1.20 -3.03; O 0.10 1.58 -2.94", "imaginary_wavenumber_cm⁻¹": 360, "over_the_lowest_site_eV": {"r²SCAN": 1.52, "HSE06": 1.61, "DD-PBE0": 1.67, "HISS": 1.93, "HSE06, relaxed": 1.61}, "prefactor_from_r²SCAN's_lowest_site_THz": {"100 °C": 320.0, "200 °C": 310.0, "300 °C": 310.0, "400 °C": 320.0}, "share_of_the_network's_resistance_in_r²SCAN": {"100 °C": "5%", "400 °C": "2%"}, "sets_the_barrier_in": ["r²SCAN", "HSE06", "DD-PBE0", "HSE06, relaxed"]}, {"step": "the proton turns on its O", "top": "a saddle", "sites": ["In2Ga2"], "H_moves_Å": 1.55, "film's_change": {"furthest_move": "O by 0.42 Å", "bonds_broken": "1 Ga–O"}, "hydrogen": [{"nearest_O_Å": 0.97, "next_O_Å": 1.91, "between_those_O_Å": 2.68, "nearest_O's_metals": "Ga at 2.08 Å (5 O), In at 2.16 Å (6 O), In at 2.20 Å (5 O)", "Bader_charge_e": 0.59}], "atoms_within_3.5_Å_of_the_moving_H_xyz": "H 0.00 0.00 0.00; O -0.62 -0.17 -0.73; O -0.15 0.84 1.71; Ga -0.90 -0.93 1.64; O 1.84 0.94 -0.31; In 0.16 1.74 -1.38; O 0.28 -2.14 0.80; Ga 1.66 1.27 1.54; In -0.40 -2.32 -1.17; Ga -2.54 0.08 -1.49; O -2.45 -1.49 0.90; O -1.22 2.76 0.03; O 1.38 -1.88 -2.21; Ga -1.36 2.39 1.87; O -1.71 1.42 -2.51; O -2.08 -1.59 -2.17; Ga 3.36 0.13 -0.96", "imaginary_wavenumber_cm⁻¹": 382, "over_the_lowest_site_eV": {"r²SCAN": 1.67, "HSE06": 1.71, "DD-PBE0": 1.76, "HISS": 1.92, "HSE06, relaxed": 1.73}, "prefactor_from_r²SCAN's_lowest_site_THz": {"100 °C": 13.0, "200 °C": 14.0, "300 °C": 15.0, "400 °C": 16.0}, "share_of_the_network's_resistance_in_r²SCAN": {"100 °C": "0%", "400 °C": "2%"}, "sets_the_barrier_in": ["HISS"]}], "long-range_barrier_eV": {"r²SCAN": 1.52, "HSE06": 1.61, "DD-PBE0": 1.67, "HISS": 1.92, "HSE06, relaxed": 1.61}, "its_range_across_methods": {"eV": 0.39, "percent_of_their_mean": 24}, "that_barrier_plus_the_lowest_site's_formation_energy_eV": {"r²SCAN": 0.37, "HSE06": 0.57, "DD-PBE0": 1.0, "HISS": 0.96, "HSE06, relaxed": 0.59}, "level_(+1/−1)_between_the_lowest_forms,_with_H⁻_alone_at_−1,_from_the_conduction_edge_eV": {"r²SCAN": 1.02, "HSE06": 0.89, "DD-PBE0": 0.46, "HISS": 0.56, "HSE06, relaxed": 0.86}, "that_level_with_the_lower_of_H⁻_and_a_hydroxyl_beside_two_trapped_electrons_eV": {"r²SCAN": 0.61, "HSE06": 0.47, "DD-PBE0": 0.08, "HISS": 0.3, "HSE06, relaxed": 0.42}, "methods_agree_on_that_one's_sign": true, "diffusivity": {"100 °C": {"log10_of_D_in_cm²/s": {"r²SCAN": -21.2, "HSE06": -22.0, "DD-PBE0": -22.4, "HISS": -25.1, "HSE06, relaxed": -22.1}, "range_in_decades": 3.9, "log10_of_D_at_the_edge": "the same", "proton's_over_deuteron's_in_r²SCAN": 1.5}, "200 °C": {"log10_of_D_in_cm²/s": {"r²SCAN": -16.9, "HSE06": -17.5, "DD-PBE0": -17.8, "HISS": -19.9, "HSE06, relaxed": -17.6}, "range_in_decades": 3.0, "log10_of_D_at_the_edge": "the same", "proton's_over_deuteron's_in_r²SCAN": 1.4}, "300 °C": {"log10_of_D_in_cm²/s": {"r²SCAN": -14.2, "HSE06": -14.6, "HISS": -16.5, "HSE06, relaxed": -14.7}, "range_in_decades": 2.4, "log10_of_D_at_the_edge": "the same", "proton's_over_deuteron's_in_r²SCAN": 1.4}, "400 °C": {"log10_of_D_in_cm²/s": {"r²SCAN": -12.2, "HSE06": -12.6, "DD-PBE0": -12.8, "HISS": -14.1, "HSE06, relaxed": -12.7}, "range_in_decades": 1.9, "log10_of_D_at_the_edge": "the same", "proton's_over_deuteron's_in_r²SCAN": 1.4}}, "Arrhenius_fit_of_D": {"activation_energy_eV": {"r²SCAN": 1.49, "HSE06": 1.56, "DD-PBE0": 1.59, "HISS": 1.83, "HSE06, relaxed": 1.57}, "log10_of_D0_in_cm²/s": {"r²SCAN": -1.0, "HSE06": -0.9, "DD-PBE0": -0.9, "HISS": -0.4, "HSE06, relaxed": -0.9}}, "notes": ["The defect was undone at 72 minima of charge +1, and the film gained under 0.05 eV at each."], "run_times": ["rough r²SCAN relaxations of a search, in our DFT code, 60 runs (180 atoms): 38 to 478 s each on 4 vCPUs (AMD EPYC, Intel Xeon).", "rough r²SCAN searches for saddles, from guesses or nudged elastic bands, with their descents, in our DFT code, 187 runs (181 atoms): 154 to 4,420 s each on 4 vCPUs (AMD EPYC, Intel Xeon).", "rough r²SCAN searches for saddles, from guesses or nudged elastic bands, with their descents, in our DFT code, 27 runs (181 atoms): 54 to 927 s each on 8 vCPUs (AMD EPYC, Intel Xeon).", "rough r²SCAN relaxations of a search, in our DFT code, 18 runs (180 atoms): 24 to 130 s each on 8 vCPUs (AMD EPYC, Intel Xeon).", "r²SCAN relaxation and single point, in our DFT code, 7 runs (181 atoms): 197 to 319 s each on 8 vCPUs (AMD EPYC, Intel Xeon).", "single points in HSE06, DD-PBE0, HISS, with the search for lower states, in our DFT code, 27 runs (181 atoms): 41 to 65 s each on one H100.", "HSE06 relaxation and single point, in our DFT code, 7 runs (181 atoms): 24 to 33 s each on one H100.", "the whole cell's rough r²SCAN force constants, by finite differences, in our DFT code, 23 runs (181 atoms): 138 to 191 s each on one H100.", "r²SCAN saddle search and single point, in our DFT code, 20 runs (181 atoms): 211 to 687 s each on 8 vCPUs (AMD EPYC, Intel Xeon).", "HSE06 saddle search and single point, in our DFT code, 20 runs (181 atoms): 28 to 51 s each on one H100.", "the whole cell's rough r²SCAN force constants, by finite differences, in our DFT code, 4 runs (181 atoms): 8,511 to 14,445 s each on 4 vCPUs (AMD EPYC, Intel Xeon).", "the molecule H₂ in each method, in our DFT code (2 atoms): 43 s on one H200."]}